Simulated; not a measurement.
{"formula": "Nb2NiB2", "space_group": "Cmmm", "property": "magnetic ground state among collinear orders", "method": {"name": "r²SCAN", "program": "dft", "known_error": "On metals of V to Ni other than oxides and halides in our tests, it told rightly whether a magnet has a net moment or is an antiferromagnet in 82 of 96, made strong magnets' net moments 14% too large on average, and gave moments to 13 of 22 that have no magnetic order. Its competing phases and elements may have used any of our builds. Put on one zero, their energies agreed within 0.13 meV per atom in nine of ten, but about one magnetic run in fifty ended in another state."}, "notes": ["The moments are spins alone, and a site's is that within a sphere whose radius is about 0.4 of its atom's shortest bond.", "Plain r²SCAN's moments in the antiferromagnetic metals that we tested were about right where the measured ones are large, but 1 to 2 μB too high where those are about 2 μB or less. Plain r²SCAN also gives moments, small or large, to many metals that have no magnetic order."], "caution": "Some of these results are doubtful; see the notes after them.", "values": {"magnetic_order": "antiferromagnetic", "kind_of_order_is_decided_in_this_method": false, "net_moment_μB_per_formula_unit": 0.0, "site_moments_μB": {"Ni": [0.24, -0.24]}, "list_of_orders": [{"order": "the ground state's order (spins opposed in all of the Ni–Ni pairs at 3.06 Å, all at 3.31 Å and half at 5.77 Å)", "energy_meV_per_magnetic_atom": -3.4}, {"order": "spins opposed in none of the Ni–Ni pairs at 3.06 Å, all at 3.31 Å and all at 5.77 Å", "energy_meV_per_magnetic_atom": -2.0}, {"order": "spins opposed in none of the Ni–Ni pairs at 3.06 Å, all at 3.31 Å and none at 5.77 Å", "energy_meV_per_magnetic_atom": -1.0}, {"order": "no moments", "energy_meV_per_magnetic_atom": 0}]}, "structure": {"cell": {"a": 3.06, "b": 11.131, "c": 3.311}, "sites": [["Nb", "4i", 0, 0.1351, 0], ["Ni", "2c", 0.5, 0, 0.5], ["B", "4j", 0, 0.2924, 0.5]], "relaxed_in": "r²SCAN", "starting_structure": "a calculated one from the Open Quantum Materials Database"}, "ground_state": {"method": "r²SCAN", "program": "dft", "energy_above_hull_meV_per_atom": 77}, "notes_on_the_results": {"notes": ["By their coarse meshes of k-points, the list's energies can be several meV off.", "The magnetic order is undecided, since the lowest states are too close to rank with confidence. The values are for one of them. Spins are opposed in all of the Ni–Ni pairs at 3.06 Å and in all at 3.31 Å. The spins form alternating (111) layers, 2.2 Å apart. Only some starts reach its moments, and DFT often gives such a metal moments that the real one lacks, so this one's may not be real.", "This is the lowest state found from eight collinear starts. The list's distances and energies, per Ni, are from rougher runs with fewer k-points, on the structure relaxed from parallel spins. With the two compared states relaxed and with the full k-points, this state lies 3.4 meV per Ni below the state without moments."]}}